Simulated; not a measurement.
{"formula": "MgMnZn4", "space_group": "F-43m", "property": "electric field gradients and quadrupole couplings", "method": {"name": "r²SCAN", "program": "dft", "known_error": "In our tests on 74 crystals, none a known magnet or with a U, 83 quadrupole couplings lay typically 10% from the measured ones, but small ones can be far off, and in four salts with nearly degenerate d orbitals Fe's Mössbauer splittings were mostly 1.6 to 3 times too large."}, "notes": ["The gradients are for atoms at rest. Vzz is the tensor's principal value of largest size. A coupling is the size of eQVzz/h, for the isotope's tabulated quadrupole moment Q (Stone, IAEA, INDC(NDS)-0833, 2021).", "The remaining notes are on the crystal's structure and ground state.", "r²SCAN can give a metal moments that are too large, or that the real one lacks, and can choose the wrong order."], "caution": "Some of these results are doubtful; see the notes after them.", "structure": {"cell": {"a": 7.136}, "sites": [["Mg", "4a", 0, 0, 0], ["Mn", "4c", 0.25, 0.25, 0.25], ["Zn", "16e", 0.6246, 0.6246, 0.6246]], "relaxed_in": "r²SCAN", "starting_structure": "a calculated one from the Alexandria database"}, "values": {"sites": {"Mg": {"Vzz_1e21_V_per_m2": -0.05, "asymmetry": 0.0, "isotope": "25Mg", "quadrupole_coupling_size_MHz": 0.26, "highest_NQR_line_MHz": 0.078}, "Mn": {"Vzz_1e21_V_per_m2": -0.47, "asymmetry": 0.0, "isotope": "55Mn", "quadrupole_coupling_size_MHz": 3.74, "highest_NQR_line_MHz": 1.12}, "Zn": {"Vzz_1e21_V_per_m2": -1.27, "asymmetry": 0.96, "isotope": "67Zn", "quadrupole_coupling_size_MHz": 3.76, "highest_NQR_line_MHz": 1.0}}}, "ground_state": {"method": "r²SCAN", "program": "dft", "energy_above_hull_meV_per_atom": 14, "magnetic_order": "antiferromagnetic"}, "notes_on_the_results": {"notes": ["At Zn, a coarser mesh of k-points changes the gradient by 6%.", "At Mg and Mn, a coarser mesh of k-points may change the gradient by up to a quarter, or by 0.04 × 10²¹ V/m² where it is small.", "The gradients are those of the magnetic state, whose order, uneven filling of the orbitals or slight distortion can give a site a gradient or an asymmetry that the structure's symmetry forbids. Where it makes a site's atoms differ, the largest is given. Vzz runs from −1.27 to −1.04 at Zn. An NQR line leaves out the hyperfine field of that order, which would split it.", "Where the asymmetry is near 1, Vzz's sign and axis say little.", "The remaining notes are on the crystal's structure and ground state.", "In its magnetic order, a distortion strains the crystal by up to 0.4% and shifts atoms by up to 0.03 Å, which is averaged out in the structure that is given."]}, "run_times": {"this_property": ["r²SCAN single point with electric field gradients, 2 runs (12 atoms, spin-polarised): 34 s (500 k-points) and 59 s (1,323 k-points) on 16 vCPUs (AMD EPYC)."]}}